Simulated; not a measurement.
{"property": "core-level binding energies and their shifts (XPS)", "surface": "hydroxylated α-Al₂O₃(0001), with 15.3 bridging OH per nm²", "species": "CCTBA (dicobalt hexacarbonyl tert-butylacetylene), adsorbed whole. No atom of it is within bonding distance of the surface. It accepts 1 hydrogen bond.", "structure_from": "r²SCAN+rVV10 in our DFT code relaxed it, after a search with a learned potential. It's the lowest structure found in which the adsorbate stays whole, and its reactions, which may lead lower, weren't searched for. In that functional it lies at -1.05 eV from the clean slab and the free adsorbate.", "series": ["Core levels after adsorption of CCTBA on hydroxylated crystalline oxides, changing the oxide", "Core levels after adsorption of CCTBA on the metals, nitrides and oxides that meet in selective deposition, changing the surface", "Core levels after adsorption of CCTBA on α-Al₂O₃(0001), changing how the surface is ended"], "slab": "The slab was cut from the bulk crystal, with 4 Al–O₃–Al layers, of which the lowest is held. Each outer Al was replaced by three H. Its back is bare and relaxed. Here its cell has 49 Al, 90 O, 31 H, 12 C and 2 Co in all, on 1.37 nm², which makes 0.73 of the added species per nm².", "definition": "A binding energy is the energy that takes one electron out of that atom's core shell, with the other electrons relaxed and the nuclei held, as in the main line of an X-ray photoelectron spectrum (XPS). It counts from the clean face's vacuum level, with the substrate's own lines held where they are on the clean face, as spectra are aligned in practice. A measured spectrum counts from the sample's Fermi level, and so lies several eV lower, so it's the distances between the lines here, the substrate's included, that compare with one. A shift is this line less the other, so that a positive one is a higher binding energy. Its initial-state part is the change in the depth of the shell's Kohn–Sham level without a hole, and its final-state part is the rest, which is negative where the hole is better screened. Satellites, multiplets and vibrations are left out.", "method": "Plane-wave PAW DFT in VASP 6.6.1, in r²SCAN, HSE06 and PBEsol, all on that one structure, with a cutoff of 450 eV, real-space projectors, Gaussian smearing of 0.05 eV, the Γ point, and the Coulomb kernel cut off across the vacuum. The PAW files are Al_GW, O, H, C and Co. Each energy is the difference of two self-consistent total energies, with and without the hole (ΔSCF). The hole is spherical and has no spin, and the rest of the core is frozen. The runs have no spin. The electron leaves the slab. Our own classical correction turns the thin slab, with a hole in every cell, into a thick solid with one hole. It treats the hole as a charge in a layered dielectric (after Komsa and Pasquarello, Phys. Rev. Lett. 110, 095505, 2013), whose permittivity is the slab's own answer to a field in r²SCAN. With a hole the bands' fillings are held, with few or no empty bands, so VASP's warnings of too few bands and of their order are expected. The energy is minimised until a step gains under 3 meV, or for at most 16 steps (twice, if those still gain over 30), in PBEsol from the ground state's orbitals, and then in each other functional from the last one's. That aims at the state which grows out of the ground state, though where the hole pulls an empty level down, electrons can drift into it. Charges are Bader's, from critic2, and count the hole's own. They're only a rough guide to a shift, since a hole makes its atom's basin swell, and the border between two atoms of one element moves easily. So a species' gain of Bader electrons overstates what the hole draws from the slab, most of all where its atom is bonded to the surface. A bond here is a distance within about 0.4 Å of the sum of two covalent radii.", "scale": "The calculation gives only differences, so each functional is made to match one measured line of each element, which no shift depends on: Co 2p3/2 at 778.06 eV from the Fermi level in CoTe₂ (as given by Shelke et al., 2025), with HSE06 made to match r²SCAN on CoCp(CO)2 gas instead; O 1s at 539.9 eV in H2O gas (as given by Ozaki et al., 2016); C 1s at 290.84 eV in CH4 gas (as given by Wang and Chong, 2025); Al 2p3/2 at 72.7 eV from the Fermi level in aluminium (as given by Preobrajenski et al., 2021), with HSE06 made to match r²SCAN on AlCl3 gas instead. ", "known_errors": "Our lab check was on OH, water and small molecules on oxides, half of them on TiO₂. r²SCAN missed 14 measured shifts between two lines of one element in one sample by 0.30 eV on average, or 11% of their mean size (HSE06 by 0.31 eV and PBEsol by 0.29 eV), and by 1.1 at most, and had the right sign in 14 of the 14 of 0.2 eV or more. It missed 4 distances between lines of unlike elements by 0.34 eV on average, or 0.16% (HSE06 by 0.26 eV and PBEsol by 0.53 eV), and by 0.5 at most. That met our own marks. It had no case like this one, with such a species on this sort of substrate, so these values' errors may be larger. A transition metal's own line in a compound is less sure: r²SCAN missed 6 measured shifts of Ti, Cr, Fe and Co between gases by 0.45 eV on average, or 18% (HSE06 by 0.30 eV). The scale of Co and Al is set in a metallic crystal, and carries over to other materials less well. On such scales r²SCAN's binding energies of gases were off from measurements by -0.1 to +0.1 eV for Sn, -1.2 to -0.3 eV for Ti, -1.1 to -0.3 eV for Cr, +0.3 to +0.4 eV for Fe and +0.2 to +0.9 eV for Co (at most 0.3%), and no other element was tested. A distance between such a line and another element's has that error too, and shifts between like compounds should be surer. On the molecules by which we chose the PAW files, r²SCAN's shifts differed on average from those of all-electron PySCF, whose whole core relaxes, by 0.04 eV for Co (5%; 2 molecules; 0.17 eV in the final-state part alone), 0.03 eV for O (2%; 8 molecules; 0.05 eV in the final-state part alone), 0.05 eV for C (1%; 10 molecules; 0.03 eV in the final-state part alone) and 0.15 eV for Al (6%; 6 molecules; 0.09 eV in the final-state part alone). In tests on a few insulators and semiconductors, a line moved by 0.03 eV on average and 0.16 at most with the holes twice as far apart, at the same coverage (21 holes, in PBEsol); by 0.03 eV on average and 0.10 at most with a thicker slab (9 holes, in PBEsol); by 0.01 eV on average and 0.08 at most with a finer k-mesh (15 holes, in PBEsol); by 0.03 eV on average and 0.13 at most with a cutoff of 600 eV and exact projectors (9 holes, in r²SCAN). Between our thin slabs of one compound, the distance of the substrate's own lines from each other varies by up to about 0.4 eV (0.7 in SrTiO₃). No shift of a surface species from a free molecule was checked against measurements, and such a one also has the error of the face's vacuum level. The lines are for this coverage, and include the field of the species in the other cells. In three PBEsol tests outside metals, a quarter of the coverage moved a line by 0.14 to 0.37 eV, or 14 to 27% of the species' change to the vacuum level. A line also depends on its structure: bonds 0.02 Å shorter moved one molecule's Hf 4f by 0.22 eV.", "substrate": {"about": "Its own lines are of a hole on one atom near the clean slab's middle, which is only 4 Å under its outermost atoms, moved by their initial-state shifts to the mean of that element's atoms there.", "binding_energy_eV": {"Al 2p3/2": {"r²SCAN": 77.52, "HSE06": 77.42, "PBEsol": 77.28}, "O 1s": {"r²SCAN": 534.24, "HSE06": 534.16, "PBEsol": 534.34}}, "standard_deviation_of_those_atoms'_levels_in_r²SCAN_eV": {"Al": 0.13, "O": 0.04}, "electronic_permittivity_in_the_slab's_middle_in_r²SCAN": 3.1, "change_of_the_vacuum_level_from_the_clean_face's_in_r²SCAN_eV": 0.31}, "lines": [{"line": "Co 2p3/2", "atom": "Co1", "which_is": "Co in CCTBA (which has no bond to the surface), bonded to 5 C and Co", "atoms_like_it_with_itself": 2, "bond_lengths_ang": {"C": [1.74, 1.78, 1.79, 1.95, 1.98], "Co": [2.46]}, "height_over_the_clean_face's_outermost_heavy_atom_ang": 4.1, "binding_energy_eV": {"r²SCAN": 785.96, "HSE06": 785.76, "PBEsol": 785.92}, "shifts": [{"from": "free CCTBA's Co bonded to 5 C and Co", "eV": {"r²SCAN": -0.91, "HSE06": -0.89, "PBEsol": -0.94}, "initial-state_part_in_r²SCAN_eV": -0.24, "final-state_part_in_r²SCAN_eV": -0.67}], "in_r²SCAN": {"bader_charge_without_and_with_the_hole_e": [0.54, 0.39], "species'_gain_of_bader_electrons_with_the_hole": 0.06, "range_of_the_like_atoms'_initial-state_shifts_from_this_one_eV": [0.0, 0.06], "correction_for_the_hole's_images_already_included_eV": 2.75}}, {"line": "O 1s", "atom": "O2", "which_is": "O in CCTBA (which has no bond to the surface), bonded to C", "atoms_like_it_with_itself": 6, "bond_lengths_ang": {"C": [1.14]}, "height_over_the_clean_face's_outermost_heavy_atom_ang": 2.9, "doubt": "Its energy was slow to settle, probably as electrons drifted into a level that the hole pulls down. So every functional's value may include some or all of that transfer, and a measured line may be split, or lie higher. ", "binding_energy_eV": {"r²SCAN": 538.6, "HSE06": 538.6, "PBEsol": 538.58}, "shifts": [{"from": "the substrate's own line", "eV": {"r²SCAN": 4.36, "HSE06": 4.44, "PBEsol": 4.24}, "initial-state_part_in_r²SCAN_eV": 4.4, "final-state_part_in_r²SCAN_eV": -0.04}, {"from": "free CCTBA's O bonded to C", "eV": {"r²SCAN": -0.92, "HSE06": -0.91, "PBEsol": -0.97}, "initial-state_part_in_r²SCAN_eV": -0.19, "final-state_part_in_r²SCAN_eV": -0.73}], "in_r²SCAN": {"bader_charge_without_and_with_the_hole_e": [-1.15, -0.69], "species'_gain_of_bader_electrons_with_the_hole": 0.06, "range_of_the_like_atoms'_initial-state_shifts_from_this_one_eV": [-0.07, 0.14], "correction_for_the_hole's_images_already_included_eV": 2.71}}, {"line": "C 1s", "atom": "C3", "which_is": "C in CCTBA (which has no bond to the surface), bonded to H, C and 2 Co", "atoms_like_it_with_itself": 1, "bond_lengths_ang": {"H": [1.09], "C": [1.34], "Co": [1.95, 1.95]}, "height_over_the_clean_face's_outermost_heavy_atom_ang": 2.7, "binding_energy_eV": {"r²SCAN": 288.97, "HSE06": 288.94, "PBEsol": 289.13}, "shifts": [{"from": "free CCTBA's C bonded to H, C and 2 Co", "eV": {"r²SCAN": -1.22, "HSE06": -1.17, "PBEsol": -1.25}, "initial-state_part_in_r²SCAN_eV": -0.49, "final-state_part_in_r²SCAN_eV": -0.73}], "in_r²SCAN": {"bader_charge_without_and_with_the_hole_e": [-0.46, -1.28], "species'_gain_of_bader_electrons_with_the_hole": 0.07, "correction_for_the_hole's_images_already_included_eV": 2.72}}, {"line": "C 1s", "atom": "C4", "which_is": "C in CCTBA (which has no bond to the surface), bonded to O and Co", "atoms_like_it_with_itself": 6, "bond_lengths_ang": {"O": [1.14], "Co": [1.79]}, "height_over_the_clean_face's_outermost_heavy_atom_ang": 3.3, "doubt": "Its energy was slow to settle, probably as electrons drifted into a level that the hole pulls down. So every functional's value may include some or all of that transfer, and a measured line may be split, or lie higher. ", "binding_energy_eV": {"r²SCAN": 292.3, "HSE06": 292.69, "PBEsol": 292.29}, "shifts": [{"from": "free CCTBA's C bonded to O and Co", "eV": {"r²SCAN": -0.85, "HSE06": -0.82, "PBEsol": -0.88}, "initial-state_part_in_r²SCAN_eV": -0.14, "final-state_part_in_r²SCAN_eV": -0.71}], "in_r²SCAN": {"bader_charge_without_and_with_the_hole_e": [0.99, 0.44], "species'_gain_of_bader_electrons_with_the_hole": 0.08, "range_of_the_like_atoms'_initial-state_shifts_from_this_one_eV": [-0.1, 0.26], "correction_for_the_hole's_images_already_included_eV": 2.72}}, {"line": "C 1s", "atom": "C5", "which_is": "C in CCTBA (which has no bond to the surface), bonded to 2 C and 2 Co", "atoms_like_it_with_itself": 1, "bond_lengths_ang": {"C": [1.34, 1.5], "Co": [1.98, 1.98]}, "height_over_the_clean_face's_outermost_heavy_atom_ang": 3.8, "binding_energy_eV": {"r²SCAN": 289.41, "HSE06": 289.4, "PBEsol": 289.61}, "shifts": [{"from": "free CCTBA's C bonded to 2 C and 2 Co", "eV": {"r²SCAN": -0.91, "HSE06": -0.88, "PBEsol": -0.95}, "initial-state_part_in_r²SCAN_eV": -0.24, "final-state_part_in_r²SCAN_eV": -0.67}], "in_r²SCAN": {"bader_charge_without_and_with_the_hole_e": [-0.23, -1.22], "species'_gain_of_bader_electrons_with_the_hole": 0.07, "correction_for_the_hole's_images_already_included_eV": 2.74}}, {"line": "C 1s", "atom": "C6", "which_is": "C in CCTBA (which has no bond to the surface), bonded to 3 H and C", "atoms_like_it_with_itself": 3, "bond_lengths_ang": {"H": [1.09, 1.09, 1.09], "C": [1.54]}, "height_over_the_clean_face's_outermost_heavy_atom_ang": 3.4, "binding_energy_eV": {"r²SCAN": 289.48, "HSE06": 289.46, "PBEsol": 289.46}, "shifts": [{"from": "free CCTBA's C bonded to 3 H and C", "eV": {"r²SCAN": -1.0, "HSE06": -0.97, "PBEsol": -1.04}, "initial-state_part_in_r²SCAN_eV": -0.23, "final-state_part_in_r²SCAN_eV": -0.77}], "in_r²SCAN": {"bader_charge_without_and_with_the_hole_e": [-0.03, -1.1], "species'_gain_of_bader_electrons_with_the_hole": 0.05, "range_of_the_like_atoms'_initial-state_shifts_from_this_one_eV": [-0.11, 0.07], "correction_for_the_hole's_images_already_included_eV": 2.71}}, {"line": "C 1s", "atom": "C7", "which_is": "C in CCTBA (which has no bond to the surface), bonded to 4 C", "atoms_like_it_with_itself": 1, "bond_lengths_ang": {"C": [1.5, 1.53, 1.54, 1.54]}, "height_over_the_clean_face's_outermost_heavy_atom_ang": 4.2, "binding_energy_eV": {"r²SCAN": 290.32, "HSE06": 290.32, "PBEsol": 290.4}, "shifts": [{"from": "free CCTBA's C bonded to 4 C", "eV": {"r²SCAN": -0.87, "HSE06": -0.85, "PBEsol": -0.91}, "initial-state_part_in_r²SCAN_eV": -0.22, "final-state_part_in_r²SCAN_eV": -0.65}], "in_r²SCAN": {"bader_charge_without_and_with_the_hole_e": [0.13, -0.99], "species'_gain_of_bader_electrons_with_the_hole": 0.05, "correction_for_the_hole's_images_already_included_eV": 2.76}}], "agreement_of_the_functionals": {"shifts_whose_sign_they_agree_on": 8, "shifts_whose_sign_they_disagree_on": 0, "their_mean_span": "0.08 eV, or 6% of the shifts' mean size"}, "clean_face's_top_atoms'_binding_energies_in_r²SCAN_eV": ["O bonded to H and 2 Al, 0.0 Å deep: 535.89", "O bonded to 4 Al, 2.2 Å deep: 534.48"], "structure": {"about": "In Å, with z along the outward normal. The atoms with lines are numbered, and the rest of the species and the slab's nearest atoms follow.", "cell_ang": [[12.576, 0.0, 0.0], [-6.288, 10.891, 0.0], [0.0, 0.0, 24.0]], "atoms": ["Co1 0.00 0.00 0.00", "O2 -3.06 2.57 -1.18", "C3 -1.08 -0.83 -1.40", "C4 -2.80 1.52 -0.81", "C5 -1.13 -1.59 -0.31", "C6 -2.20 -3.77 -0.69", "C7 -1.10 -3.04 0.09", "C 0.27 -3.61 -0.32", "C -1.31 -3.23 1.59", "C 0.24 -0.04 1.77", "O 0.41 -0.07 2.90", "C 0.17 1.68 -0.55", "O 0.29 2.74 -0.96", "C 1.52 -0.57 -0.62", "O 2.51 -0.92 -1.09", "Co -2.45 -0.12 -0.20", "C -3.88 -0.94 -0.77", "O -4.84 -1.45 -1.12", "C -2.78 -0.06 1.55", "O -2.98 -0.02 2.67", "H 0.30 -4.68 -0.10", "H 1.08 -3.14 0.24", "H 0.47 -3.49 -1.39", "H -2.18 -3.52 -1.76", "H -2.08 -4.85 -0.58", "H -3.19 -3.50 -0.32", "H -0.53 -2.73 2.16", "H -2.27 -2.84 1.90", "H -1.28 -4.30 1.83", "H -0.89 -0.80 -2.47", "O -0.13 -0.15 -4.13", "H -2.66 -0.20 -3.26", "H -0.43 -3.13 -3.31", "H -5.07 -1.50 -3.28", "H -1.61 -5.04 -3.25", "H 1.03 2.81 -3.25", "H 2.01 -1.92 -3.26", "H 3.10 0.01 -3.28", "O -2.71 -0.58 -4.14", "H 0.63 0.46 -4.09", "H -1.36 1.59 -3.29", "O -0.86 -2.81 -4.11", "H -3.00 -2.64 -4.06", "H -3.39 4.23 -3.25", "O -3.74 -3.27 -4.09", "Al 0.27 -1.69 -5.02", "H 1.52 -4.22 -4.08", "O -1.79 -5.26 -4.16", "O 0.75 -4.82 -4.10", "O -5.38 -1.25 -4.15", "H -3.89 2.01 -4.08", "Al -1.52 0.38 -5.35", "H -6.12 -3.46 -3.25", "O -1.76 1.85 -4.11"]}, "run_times": ["the ground state of a slab in VASP, in PBEsol and then r²SCAN and then HSE06, with its answer to a field (184 atoms): 1,595 s on 16 vCPUs (AMD EPYC).", "a core hole of a slab in VASP, in PBEsol and then r²SCAN and then HSE06, 7 runs (184 atoms): 1,097 to 2,396 s each on 16 vCPUs (AMD EPYC, Intel Xeon)."]}